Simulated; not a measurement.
{"formula": "Zn4OS3", "space_group": "P-43m", "property": "piezoelectric response", "method": {"name": "r²SCAN, from the Berry phases and stresses of strained cells, the Born charges and the vibrations at Γ, at 0 K", "program": "dft", "known_error": "In our tests of r²SCAN on three crystals like wurtzite, d₃₃ was 2 to 20% from the measured one, and a soft crystal's coefficients, or those whose electrons' and atoms' parts largely cancel, can be much further off."}, "notes": ["The coefficients are the independent ones of one domain, in Voigt's notation, with x along a and y in the plane of a and b. e is for a held strain, and d for a free crystal. Both change sign in the inverted crystal.", "The remaining notes are on the crystal's structure and ground state.", "The gap of an oxide of Zn, Cd, In or tetravalent Sn in r²SCAN is often half the real one."], "caution": "Some of these results are doubtful; see the notes after them.", "structure": {"cell": {"a": 5.178}, "sites": [["Zn", "4e", 0.2276, 0.2276, 0.2276], ["O", "1a", 0, 0, 0], ["S", "3c", 0, 0.5, 0.5]], "relaxed_in": "r²SCAN", "starting_structure": "a calculated one from the Open Quantum Materials Database"}, "values": {"largest_longitudinal_e_C_per_m2": 0.31, "largest_longitudinal_d_pC_per_N": 3.1, "largest_shear_d_pC_per_N": 5.3, "size_of_hydrostatic_d_pC_per_N": 0.0, "largest_longitudinal_g_mV_m_per_N": 36.2, "largest_thickness_coupling_k2_percent": 0.7, "largest_shear_thickness_coupling_k2_percent": 1.7, "largest_clamped_film_e31f_C_per_m2": 0.27, "largest_harvesting_figure_GPa": 0.87, "e_C_per_m2": {"e14": -0.27}, "d_pC_per_N": {"d14": -5.3}, "elastic_constants_GPa": {"C11": 121, "C12": 76.5, "C44": 50.7}}, "ground_state": {"method": "r²SCAN", "program": "dft", "energy_above_hull_meV_per_atom": 79, "magnetic_order": "none"}, "notes_on_the_results": {"notes": ["The longitudinal e is largest in size along [111], at −0.31 C/m². Of that, +0.78 comes from the electrons with the atoms held, and −1.09 from the atoms' shifts, to which the vibration at 280 cm⁻¹ (65% S and 32% Zn, by kinetic energy) gives −0.97.", "A plate's most nearly longitudinal thickness vibration has a coupling k² of up to 0.7%, with the plate's normal along [111]. Along it, the static permittivity with the cell held is 9.4, and the stiffness against stretching is 159 GPa. A shear thickness vibration's k² is up to 1.7%, with the normal along [110]. Its motion is along (x, y, z) = (0.00, 0.00, 1.00), with an e of 0.27 C/m² in size and a stiffness at zero field of 50.7 GPa. The static permittivity along that normal is 9.4.", "In a film that its substrate holds in the plane, the transverse coefficient e₃₁,f, which is the charge on its faces for a stretch in the plane, is up to 0.27 C/m² in size, with the film's normal along [001]. With that normal, e₃₁,f is −0.27 C/m² for a stretch along (x, y, z) = (0.71, 0.71, 0.00), against +0.27 for one across that. Of the −0.27, +0.67 comes from the electrons with the atoms held, and −0.94 from the atoms' shifts, to which the vibration at 280 cm⁻¹ (65% S and 32% Zn, by kinetic energy) gives −0.84. The harvesting figure e₃₁,f²/ε is up to 0.87 GPa, with the normal along [001], where the film's relative permittivity is 9.4.", "In size, the largest longitudinal d is 3.1 pC/N, along [111]. The largest voltage coefficient g of a plate with electrodes on its faces, which is d over the free crystal's permittivity, both along its normal, is 36.2 mV m/N, along [111]. The largest shear coefficient of any cut is 5.3 pC/N in size, with the field along [001], and the shear in the plane normal to the field. The crystal isn't polar, so an equal pressure on all sides gives no polarisation.", "The electrons' and the atoms' parts largely cancel, so e and the figures that follow from it are rough."]}, "run_times": {"this_property": ["r²SCAN DFPT Γ-point phonons, permittivity and Born charges with their ground state (8 atoms, 108 k-points, 256-point k-mesh for the density and further k-points of its own for the field's response): 87 s on 4 vCPUs (AMD EPYC).", "r²SCAN single point with Berry-phase polarisation, 3 runs (8 atoms, 7×7×7 k-mesh): 10 to 19 s each on 4 vCPUs (AMD EPYC), summing to 47 s.", "Together these used 8.9 vCPU-minutes."]}}